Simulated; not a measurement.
{"formula": "Ba2FeNi2N2", "space_group": "Cmce", "property": "relaxed structure and formation energy", "method": {"name": "r²SCAN", "program": "dft", "known_error": "On magnetic metals in our tests, it missed measured formation enthalpies by 0.08 eV per atom and volumes by 2% on average. Its competing phases and elements may have used any of our builds. Put on one zero, their energies agreed within 0.13 meV per atom in nine of ten, but about one magnetic run in fifty ended in another state."}, "notes": ["A learned potential took the relaxation's first steps, and DFT finished it. No distortion of lower symmetry was looked for, except any that an order of spins or orbitals brings, so the crystal may be unstable against one.", "The hull is built from a list of measured and predicted phases of these elements, in the same method. Most of those were relaxed by a learned potential and then loosely by DFT, which in a few left the potential's cell as it was.", "In our tests the cohesive energies of 22 transition metals missed by 0.4 eV per atom on average, and a compound carries its elements' errors in proportion.", "The states at the Fermi level are averaged over about 0.1 eV.", "Our list of phases has no other structure of this formula, so none was compared.", "r²SCAN can give a metal moments that are too large, or that the real one lacks, and can choose the wrong order."], "caution": "Some of these results are doubtful; see the notes after them.", "values": {"formation_energy_eV_per_atom": -0.47, "energy_above_hull_meV_per_atom": 64, "cohesive_energy_eV_per_atom": 4.42, "band_gap_eV": 0.0, "states_at_fermi_level_per_eV_per_atom": 0.34, "unenhanced_sommerfeld_coefficient_mJ_per_K2_per_mol_of_atoms": 0.8, "density_g_per_cm3": 5.67, "volume_Å3_per_atom": 19.9, "magnetic_order": "antiferromagnetic", "kind_of_order_is_decided_in_this_method": true, "net_moment_μB_per_formula_unit": 0.0, "dimensions_of_bonding": 3, "is_polar": false, "nearest_neighbours_Å": {"Ni–N": 1.79, "Fe–N": 1.87, "Ba–N": 2.87}, "neighbours": {"Ba": "3 N (2 at 2.87 and 1 at 2.90 Å), 6 Ni (2 at 3.24, 2 at 3.32 and 2 at 3.45 Å) and 2 Fe at 3.54 and 3.55 Å", "Fe": "2 N at 1.87 Å (180° apart), 4 Ni at 2.71 Å and 4 Ba (2 at 3.54 and 2 at 3.55 Å)", "Ni": "2 N at 1.79 Å (179° apart), 2 Fe at 2.71 Å and 6 Ba (2 at 3.24, 2 at 3.32 and 2 at 3.45 Å)", "N": "2 Ni at 1.79 Å, 1 Fe at 1.87 Å and 3 Ba (2 at 2.87 and 1 at 2.90 Å) [NNi₂FeBa₃ octahedron, angles 80 to 95°]"}, "shortest_distances_of_other_pairs_Å": {"Ni–Ni": 3.56, "Ba–Ba": 3.71}, "lowest_mixture_of_other_formulas": [{"formula": "Ba3FeN3", "space_group": "P6_3/m", "share_of_atoms": 0.5, "formation_energy_eV_per_atom": -0.741, "structure_is_from": "the Materials Project"}, {"formula": "FeNi3", "space_group": "Pm-3m", "share_of_atoms": 0.286, "formation_energy_eV_per_atom": -0.13, "structure_is_from": "the Materials Project"}, {"formula": "BaNiN", "space_group": "Pnma", "share_of_atoms": 0.214, "formation_energy_eV_per_atom": -0.586, "structure_is_from": "the Materials Project"}], "energy_above_that_mixture_meV_per_atom": 64}, "structure": {"cell": {"a": 7.121, "b": 10.426, "c": 7.506}, "sites": [["Ba", "8f", 0, 0.1663, 0.4126], ["Fe", "4a", 0, 0, 0], ["Ni", "8e", 0.25, 0.4239, 0.25], ["N", "8f", 0, 0.0745, 0.7733]], "relaxed_in": "r²SCAN", "before_relaxation": {"source": "a calculated one, made by putting other elements into a structure from the Materials Project or the Crystallography Open Database and relaxing it with the learned potential PET-OMat", "space_group": "Aea2", "cell": {"a": 7.462, "b": 10.506, "c": 7.15}, "sites": [["Ba", "8b", 0.0885, 0.1702, 0], ["Fe", "4a", 0, 0, 0.47], ["Ni", "8b", 0.246, 0.4299, 0.7495], ["N", "8b", 0.2239, 0.4307, 0.0016]]}}, "notes_on_the_results": {"notes": ["The crystal's relaxation began in space group Aea2 with 14 atoms in the primitive cell, and ended within 0.03 Å of the higher symmetry of space group Cmce.", "Through its 3 N, Ba shares an edge with 1 Ba, and corners with 4 Ba (Ba–N–Ba 92 to 172°). That count leaves out Fe and Ni.", "The formation energy is relative to bcc Ba, ferromagnetic bcc Fe, ferromagnetic fcc Ni and N₂ molecules.", "Without a U, r²SCAN may turn an insulating nitride with moments into a metal: in our tests HSE06 opened a gap of over 0.3 eV in 12 of 40 such metals."]}, "run_times": {"relaxation_and_ground_state": ["The learned potential PET-OMat, first guess at the structure, which DFT may not use (14 atoms): 11 s on 4 vCPUs (AMD EPYC).", "r²SCAN single point, 7 runs (spin-polarised): from 14 s (14 atoms, 180 k-points, light settings) to 2.2 min (28 atoms, 96 k-points, light settings) on 16 vCPUs, summing to 6.9 min.", "r²SCAN single point, 6 runs (light settings): from 23 s (14 atoms, 180 k-points) to 3.1 min (14 atoms, 216 k-points, spin-polarised) on 4 vCPUs (Intel Xeon), summing to 9.2 min.", "r²SCAN single point (28 atoms, 108 k-points, spin-polarised, light settings): 10 s on one H100 GPU.", "r²SCAN relaxation, 7 runs (spin-polarised): from 43 s (14 atoms, 144 k-points, 5 steps) to 36 min (28 atoms, 72 k-points, 14 steps) on 16 vCPUs (AMD EPYC), summing to 68 min.", "r²SCAN single point with band energies (28 atoms, 192 k-points, bands at 107 k-points, spin-polarised): 5 s on one H100 GPU.", "Together these used 20 vCPU-hours and 16 s of an H100."]}}